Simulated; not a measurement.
{"formula": "ScMg4Pd5", "space_group": "P4/mmm", "property": "plasma frequency and Fermi velocity", "method": {"name": "r²SCAN", "program": "The DFT code and BoltzTraP2 26.3.1", "known_error": "In our tests on 28 metals, its plasma frequencies missed the measured ones by 13% in the median and were mostly too high, most of all in the magnets Fe and FeSn, at 1.7 and 2.6 times the measured."}, "notes": ["BoltzTraP2 interpolated the bands from 2079 irreducible k-points. The sums over the Fermi surface are at 300 K, without spin–orbit coupling. The plasma frequency is Drude's, unscreened. All electrons are taken to have one mean free path λ, which isn't calculated. Correlations that make electrons heavier are left out."], "values": {"plasma_frequency_eV": 5.69, "rms_fermi_velocity_1e5_m_per_s": 6.82, "resistivity_times_mean_free_path_1e-16_ohm_m2": 11.6, "lowest_plasma_frequency_eV": 4.96, "highest_plasma_frequency_eV": 6.03, "resistivity_times_mean_free_path_along_best_axis_1e-16_ohm_m2": 11.2, "resistivity_times_mean_free_path_along_worst_axis_1e-16_ohm_m2": 12.3}, "structure": {"cell": {"a": 3.253, "c": 15.299}, "sites": [["Sc", "1a", 0, 0, 0], ["Mg", "2g", 0, 0, 0.2056], ["Mg", "2g", 0, 0, 0.4015], ["Pd", "1d", 0.5, 0.5, 0.5], ["Pd", "2h", 0.5, 0.5, 0.1029], ["Pd", "2h", 0.5, 0.5, 0.302]], "relaxed_in": "r²SCAN", "starting_structure": "a calculated one from the Alexandria database"}, "ground_state": {"method": "r²SCAN", "program": "dft", "energy_above_hull_meV_per_atom": 5, "magnetic_order": "none"}, "notes_on_the_results": {"notes": ["The plasma frequency is 6.03 eV in the ab plane and 4.96 along c, with a root mean square of 5.69. On their own k-mesh, these sums have 0.43 states per eV and atom at the Fermi level.", "The resistivity times λ is 11.2 × 10⁻¹⁶ Ω m² in the ab plane and 12.3 along c, with a harmonic mean of 11.6."]}, "run_times": {"this_property": ["r²SCAN single point with band energies (10 atoms, 288 k-points, bands at 63 k-points): 20 s on 4 vCPUs (AMD EPYC).", "r²SCAN single point with band energies, 9 runs (10 atoms, 288 k-points): from 8 s (bands at 128 k-points) to 30 s (bands at 1,039 k-points) on 16 vCPUs (AMD EPYC), summing to 2.7 min.", "BoltzTraP2, band interpolation and Boltzmann transport, 5 runs (10 atoms): from 9 s (7 bands, 63 irreducible k-points) to 44 s (8 bands, 2,079 irreducible k-points) on 4 vCPUs (AMD EPYC), summing to 94 s.", "Together these used 51 vCPU-minutes."]}}